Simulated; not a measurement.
{"formula": "Pt3Ga2Ge", "space_group": "P2_1/m", "property": "relaxed structure and formation energy", "method": {"name": "r²SCAN", "program": "our DFT code", "known_error": "On alloys and other crystals with few anions or none in our tests, it missed measured formation enthalpies by 0.05 eV per atom and volumes by 1.5% on average. Its competing phases and elements may have used any of our builds. Put on one zero, their energies agreed within 0.13 meV per atom in nine of ten, but about one magnetic run in fifty ended in another state."}, "notes": ["The values with spin–orbit coupling rest on a further run, with no atom moved. All the others leave it out. In our tests on six compounds, our DFT code and VASP differed by 0.01 eV per atom on average in the coupling's effect on the formation energy.", "The hull is built from a list of measured and predicted phases of these elements, in the same method. Most of those were relaxed by a learned potential and then loosely by DFT, which in a few left the potential's cell as it was.", "In our tests the cohesive energies of 22 transition metals missed by 0.4 eV per atom on average, and a compound carries its elements' errors in proportion.", "The states at the Fermi level are averaged over about 0.1 eV.", "A label such as Pt1 counts that element's sites, in the structure's order.", "The formation energy is relative to fcc Pt, α-Ga and diamond Ge.", "Our list of phases has no other structure of this formula, so none was compared."], "caution": "Some of these results are doubtful; see the notes after them.", "structure": {"cell": {"a": 6.151, "b": 3.869, "c": 8.226, "beta": 100.39}, "sites": [["Pt", "2e", 0.1124, 0.25, 0.1533], ["Pt", "2e", 0.2964, 0.25, 0.4986], ["Pt", "2e", 0.2709, 0.25, 0.8376], ["Ga", "2e", 0.5416, 0.25, 0.2875], ["Ga", "2e", 0.6911, 0.25, 0.9567], ["Ge", "2e", 0.9286, 0.25, 0.6296]], "relaxed_in": "r²SCAN", "before_relaxation": {"source": "a calculated one from the Alexandria database", "space_group": "P2_1/m", "cell": {"a": 6.898, "b": 3.95, "c": 7.843, "beta": 106.21}, "sites": [["Pt", "2e", 0.1024, 0.25, 0.1348], ["Pt", "2e", 0.2524, 0.25, 0.4961], ["Pt", "2e", 0.3459, 0.25, 0.8572], ["Ga", "2e", 0.5281, 0.25, 0.3282], ["Ga", "2e", 0.7239, 0.25, 0.9632], ["Ge", "2e", 0.9709, 0.25, 0.6648]]}}, "values": {"formation_energy_eV_per_atom": -0.568, "energy_above_hull_meV_per_atom": 77, "cohesive_energy_eV_per_atom": 5.0, "band_gap_eV": 0.0, "states_at_fermi_level_per_eV_per_atom": 0.25, "unenhanced_sommerfeld_coefficient_mJ_per_K2_per_mol_of_atoms": 0.59, "density_g_per_cm3": 13.75, "volume_Å3_per_atom": 16.05, "magnetic_order": "none", "formation_energy_with_spin_orbit_eV_per_atom": -0.536, "band_gap_with_spin_orbit_eV": 0.0, "states_at_fermi_level_with_spin_orbit_per_eV_per_atom": 0.25, "dimensions_of_bonding": 3, "is_polar": false, "nearest_neighbours_Å": {"Pt–Ge": 2.46, "Pt–Ga": 2.5}, "neighbours": {"Pt1": "4 Ga (2 at 2.53, 1 at 2.67 and 1 at 2.80 Å), 2 Ge at 2.68 Å and 4 Pt (1 at 2.86, 1 at 2.93 and 2 at 3.06 Å)", "Pt2": "3 Ga (1 at 2.50 and 2 at 2.68 Å), 3 Ge (2 at 2.50 and 1 at 2.68 Å) and 4 Pt (1 at 2.82, 1 at 2.86 and 2 at 3.16 Å)", "Pt3": "1 Ge at 2.46 Å, 5 Ga (2 at 2.55, 2 at 2.56 and 1 at 2.59 Å) and 4 Pt (1 at 2.82, 1 at 2.93 and 2 at 3.06 Å)", "Ga1": "6 Pt at 2.50 to 2.68 Å and 3 Ga (2 at 2.96 and 1 at 3.03 Å)", "Ga2": "6 Pt at 2.53 to 2.80 Å and 3 Ga (2 at 2.96 and 1 at 3.03 Å)", "Ge": "6 Pt (1 at 2.46, 2 at 2.50 and 3 at 2.68 Å)"}, "shortest_distances_of_other_pairs_Å": {"Ge–Ge": 3.12, "Ga–Ge": 3.28}, "lowest_mixture_of_other_formulas": [{"formula": "Pt2GaGe", "space_group": "P2_1/m", "share_of_atoms": 0.667, "formation_energy_eV_per_atom": -0.612, "structure_is_by_analogy": true}, {"formula": "PtGa", "space_group": "P6_3/mmc", "share_of_atoms": 0.333, "formation_energy_eV_per_atom": -0.708, "structure_is_from": "Alexandria"}], "energy_above_that_mixture_meV_per_atom": 77}, "notes_on_the_results": {"notes": ["DFT reaches this structure both by itself and after a learned potential has taken the relaxation's first steps. No distortion of lower symmetry was looked for, except any that an order of spins or orbitals brings, so the crystal may be unstable against one.", "The crystal's relaxation moved far from the starting structure.", "No lower state came from starting with parallel spins."]}, "run_times": {"relaxation_and_ground_state": ["The learned potential PET-MAD, first guess at the structure, which DFT may not use (12 atoms): 10 s on 4 vCPUs (AMD EPYC).", "Our DFT code, r²SCAN single point, 3 runs (12 atoms): from 20 s (180 k-points, light settings) to 25 s (48 k-points, spin-polarised) on 4 vCPUs (Intel Xeon), summing to 69 s.", "Our DFT code, r²SCAN single point, 3 runs (12 atoms): from 12 s to 18 s (both of those: 180 k-points, spin-polarised, light settings) on 16 vCPUs (Intel Xeon), summing to 48 s.", "Our DFT code, r²SCAN relaxation, 4 runs (12 atoms): from 10 s (80 k-points, 4 steps) to 35 s (432 k-points, 6 steps) on 16 vCPUs (Intel Xeon), summing to 87 s.", "Our DFT code, r²SCAN single point with band energies (12 atoms, 240 k-points, bands at 317 k-points): 16 s on 16 vCPUs (Intel Xeon).", "Our DFT code, r²SCAN single point with density of states (12 atoms, 96 k-points, 768-point k-mesh for the density of states): 20 s on 16 vCPUs (Intel Xeon).", "Our DFT code, r²SCAN+SOC single point with density of states (12 atoms, 96 k-points, 768-point k-mesh for the density of states): 59 s on 16 vCPUs (Intel Xeon).", "Together these used 67 vCPU-minutes."]}}